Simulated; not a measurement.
{"formula": "Hf2Zr3P2Te4", "space_group": "R-3m", "property": "optical response and colour of a metal", "method": {"name": "r²SCAN+rVV10", "program": "dft", "known_error": "In our tests on 21 metals, its reflectance near 633 nm missed the measured one by 4 percentage points in the median, but by 19 to 28 in copper, TiN and AuAl₂, and in an earlier test by 38 in VN."}, "notes": ["The spectrum is that of independent particles, without local fields or spin–orbit coupling. The free electrons' damping isn't calculated, but taken as 0.1 eV. The transitions between bands are smeared by 0.1 eV, and their lifetimes, which would smooth peaks and dips, are left out.", "A reflectance is a flat surface's at normal incidence, and the colour is that of its mirror reflection in daylight. They and ε are means over polarisations. The film is free-standing and has that mean ε, and the sunlight is AM1.5G. The sphere is far smaller than the wavelength, and a value for a range is a mean over photon energy.", "Local fields would change ε most for light polarised perpendicular to its layers.", "The lowest plasmon is taken as the first energy at which ε₁ rises through zero with an ε₂ under 2, or under 5 if that zero is sharp. The strongest peak of energy loss can lie far higher. Over 8 eV ε₁ often grazes zero, so the plasmon can be many eV wide, and another zero could have counted. Its energy hasn't been tested against measurement."], "values": {"unscreened_plasma_energy_of_free_electrons_eV": 2.07, "least_unscreened_plasma_energy_over_polarisations_eV": 0.88, "polarisation_of_plasmon_and_onset": "across c", "lowest_plasmon_eV": 18.37, "interband_onset_eV": null, "reflectance_percent": {"450 nm": 46, "550 nm": 45, "633 nm": 46, "650 nm": 47}, "permittivity_at_633_nm": {"ε1": 3.7, "ε2": 14}, "interband_ε2": {"0.5 eV": 35, "0.75 eV": 37, "1 eV": 30, "1.25 eV": 24, "1.5 eV": 24, "2 eV": 14, "3 eV": 13, "5 eV": 8.7}, "colour_CIELAB": {"L*": 73, "a*": 0, "b*": 0, "C*": 0}, "sunlight_absorbed_by_an_opaque_piece_percent": 49, "daylight_through_a_10_nm_film_percent": 29, "width_of_hyperbolic_range_eV": 0.0, "absorption_of_a_small_sphere_in_water_um2_per_um3": {"400 to 700 nm": 15, "700 to 1350 nm": 5.5}, "mean_interband_ε2_from_800_to_2500_nm": 29}, "structure": {"cell": {"a": 3.8, "c": 61.509}, "sites": [["Hf", "6c", 0, 0, 0.4424], ["Zr", "3a", 0, 0, 0], ["Zr", "6c", 0, 0, 0.0641], ["P", "6c", 0, 0, 0.2467], ["Te", "6c", 0, 0, 0.1394], ["Te", "6c", 0, 0, 0.3644]], "relaxed_in": "r²SCAN+rVV10", "starting_structure": "a calculated one, made by putting other elements into a structure from the Materials Project or the Crystallography Open Database and relaxing it with the learned potential PET-OMat"}, "ground_state": {"method": "r²SCAN+rVV10", "program": "dft", "energy_above_hull_meV_per_atom": 19, "magnetic_order": "none"}, "notes_on_the_results": {"notes": ["The free electrons' plasma energy is 2.07 eV (2.5 across c and 0.9 along c). The plasmon is given for light polarised across c, where the crystal conducts best. That polarisation's ε₁ first rises through zero at 0.56 eV, but with an ε₂ of 38 that is too damped to count as a plasmon. The lowest zero that is sharp, or has little loss, is the plasmon at 18.37 eV.", "For light polarised across c, the ε₂ of the transitions between bands is already over 1 at 0.3 eV, the lowest energy that is looked at, so no onset is given. A clear window, in which it stays under 1 just above the plasmon, is looked for only where the plasmon lies under 5 eV.", "At 633 nm, depending on the polarisation, it reflects 47% across c and 44% along c, a contrast of 3 points.", "The absorption of a small sphere of it in water has no strong, clear peak between 0.5 and 5 eV, but rises to 48 μm² per μm³ by 5 eV. The sphere's plasmon needs ε₁ near −3.5 and a small ε₂.", "From 1.55 eV to 1.93 eV, ε₁ is negative for one polarisation and positive for another, and that is the widest of several such stretches. But to count as hyperbolic it has to be larger in size than ε₂ in both, and no such range is 0.05 eV wide. Within that stretch it comes nearest at 1.80 eV, where ε is −2.5 + 17i across c and 8.5 + 15i along c."]}, "run_times": {"this_property": ["r²SCAN+rVV10 single point with independent-particle optics (11 atoms, 289 k-points, 179 bands, k·p interpolation between the k-points): 2.3 min on 4 vCPUs (AMD EPYC)."]}}